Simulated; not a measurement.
{"defect": "Al in place of In", "place": "0.7 Å into the amorphous In₃GaZn₂O₈ from interface 1, amorphous In₃GaZn₂O₈ under amorphous Al₂O₃", "stack": "amorphous Al₂O₃ on amorphous In₃GaZn₂O₈", "series": ["Al on the In site of amorphous In₃GaZn₂O₈ in a stack of amorphous Al₂O₃ on amorphous In₃GaZn₂O₈, by its depth at interface 1, amorphous In₃GaZn₂O₈ under amorphous Al₂O₃"], "model": "The clean cell has 270 atoms and is 11.0 × 11.0 Å in the plane. It repeats 15 Å of amorphous In₃GaZn₂O₈ and 12 Å of amorphous Al₂O₃, with no vacuum. The periodic stack has 15 Å of amorphous In₃GaZn₂O₈ and 12 Å of amorphous Al₂O₃, with two abrupt interfaces and no hydrogen. Both glasses were melted and quenched together, with walls to keep their cations from mixing, on the learned potential NEP89, and then annealed on the learned potential PET-MAD, while a restraint kept the layers from polarising along the normal. This one was chosen from 8 that r²SCAN relaxed, by their energies, gaps, built-in fields and odd coordinations. It was quenched as InGaZnO₄, and In then replaced half of the Ga, evenly in depth and on the sites with more neighbours. r²SCAN aged it by keeping whichever of 882 local disturbances lowered it, and relaxed its atoms and its period at a fixed area. The glass rearranged on that replacement, with atoms moving by up to 2.1 Å, so a site may have other neighbours than in the InGaZnO₄ stack. It is one model of many possible local structures.", "method": "Plane-wave PAW DFT in our DFT code, with waves that fade out about a cutoff of 510 eV and end at 561, the one k-point (¼, ¼, ¼) and 0.01 eV of Gaussian smearing. The meta-GGA r²SCAN and the screened hybrid HSE06 each relaxed all the atoms, at a fixed lattice. The learned potential PET-MAD, which knows no charge, relaxed 40 starts near this site and proposed 16 forms. Rough neutral single points, and then the relaxed states' orbitals, suggested which charges could be stable with the Fermi level between about -0.1 and 3.9 eV on HSE06's scale below. No charge past ±4 was tried, nor past ±2 in a cell that differs from the clean one only by an O atom or an added H. r²SCAN relaxed the likeliest forms, and some that were built by rule, with the charge 0 or −1. In each charge that it held, it also relaxed any new form among the lowest two that another learned potential found from those forms and 32 or more distortions. That search had two rounds, whose starts and forms are counted together, repeats included. The second had more and other distortions, and handed up to twice as many forms to r²SCAN. HSE06 relaxed the lowest of them and further starts, with the charge 0 or −1. Each charge's lowest state was then solved again, in every functional, with a free spin and a search for lower electronic states. A charge counts only if it stays at the defect. Its periodic images are removed by this study's own solution of Komsa and Pasquarello's model, with a Gaussian charge and a fitted dipole between layers of calculated permittivity, lined up at the far atoms. As a check, HSE06 relaxed each state again in a cell of twice the area, without that search. A layer's band edges are calculated apart, in the same functional on a k-mesh, and lined up by the potential at its inner atoms. They are the bulk material's, and lack a thin layer's confinement, though a monolayer's are those of the lone sheet. A crystal's have r²SCAN's shift from spin–orbit coupling, which nothing else has, and a glass's lie in the tails of its bands. No energy has vibrations or temperature.", "known_errors": "Against 10 measured levels of dangling bonds at Si and SiC under SiO₂, HSE06 was 0.58 eV off on average (28% of the gap). That failed our check, as it did no better between like cases than predicting no change. On Si its +1/0 levels were on average 0.31 eV too low (28%), and its 0/−1 levels 0.13 eV too high (12%). On SiC those of a C adatom over a second-layer C, which may not be the measured centre, were 2.01 eV too high (62%). Against 46 measured levels of main-group defects in bulk crystals, placed in the middle of such stacks' channels, HSE06 gave a value for 43, and was 0.13 eV off on average (7% of the gap). That missed our marks, but beat predicting no change between like cases. Against 24 measured levels of transition metals placed likewise, HSE06 was 0.18 eV off on average (13% of the gap). That passed our check. Against 9 measured levels in insulators, which are less surely assigned, HSE06 gave a value for 7, and was 0.54 eV off on average (8% of the insulator's calculated gap), mostly too low. That missed our marks, but beat predicting no change between like cases. Against 36 measured valence offsets at insulators, HSE06 was 0.73 eV off on average (36% of their size), mostly too low. That missed our marks, but beat predicting no change between like cases. HSE06's isotropic hyperfine couplings were a median of 22% from 9 measured ones. That missed our marks, but beat predicting no change between like cases. A 4×4 k-mesh moved r²SCAN's formation energies of seven defects by up to 0.03 eV (about 1%) in a stack on Si that is 12 Å wide, and a Si vacancy's by 0.18 eV (about 5%) in one of 11 Å. The search for forms had one round unless the method says two, and it can miss a lower one, above all in a glass. After one round, a harder search put some charge over 0.1 eV lower in r²SCAN in 18 of 70 random defects, by 0.55 eV on average (19% of those formation energies) and up to 1.3. After two, a third round did so in 8 of 50 others, by 0.47 eV on average (23% of those formation energies) and up to 1.0. A state with fewer than two unpaired electrons had our DFT code's light search for lower electronic states, and its standard one lowered none of 180 such states. In 139 defects, VASP's r²SCAN levels on the same structures differed by 0.02 eV on average (0.8% of the first layer's HSE06 gap).", "notes": ["None of the other charges that were tried gave HSE06 a deep level in that range. This cell can't show a shallow level.", "In HSE06 the valence band of amorphous Al₂O₃ reaches into the gap of amorphous In₃GaZn₂O₈, to 0.17 eV, so a level or a Fermi level under that lies in that band."], "conventions": "Edges, levels and orbitals count from each functional's own valence edge of amorphous In₃GaZn₂O₈, where that layer comes nearest to the defect. A formation energy has the Fermi level there, and exchanges atoms with fcc Al and tetragonal In. A solid element has its r²SCAN structure, a dense k-mesh, and no spin unless it's Cr, Mn, Fe, Co or Ni. A hybrid's energy for a metal is a doubtful zero, as the program often warned there of an unstable state, and its search lowered Co and Ni by 0.1 to 0.3 eV an atom. Atoms keep their numbers in the clean stack. The near atoms' places count from the defect's centre, with z across the layers. Each is at its periodic image nearest that, so a bond may cross the cell's edge. An IAO charge is an atom's charge in our DFT code's intrinsic atomic orbitals.", "the_site_in_the_clean_stack_in_HSE06": {"atoms": [{"atom": "In12", "bonds_angstrom": ["O 2.075", "O 2.084", "O 2.126", "O 2.153", "O 2.167"], "iao_charge": 1.26}]}, "band_edges_eV": {"HSE06": {"amorphous In₃GaZn₂O₈": {"valence": 0.0, "conduction": 2.26}, "amorphous Al₂O₃": {"valence": 0.17, "conduction": 5.61}}, "HISS": {"amorphous In₃GaZn₂O₈": {"valence": 0.0, "conduction": 3.19}, "amorphous Al₂O₃": {"valence": 0.08, "conduction": 6.59}}, "TASK": {"amorphous In₃GaZn₂O₈": {"valence": 0.0, "conduction": 2.07}, "amorphous Al₂O₃": {"valence": 0.05, "conduction": 6.17}}, "r²SCAN": {"amorphous In₃GaZn₂O₈": {"valence": 0.0, "conduction": 1.18}, "amorphous Al₂O₃": {"valence": 0.16, "conduction": 4.53}}}, "lowest held charges as the Fermi level rises through the gap of amorphous In₃GaZn₂O₈": {"HSE06": ["0"], "HISS": ["0"], "TASK": ["0"], "r²SCAN": ["0"]}, "charge_states": [{"charge": "0", "formation_energy_eV": {"HSE06": -3.71, "HISS": -3.81, "r²SCAN": -3.46}, "in_HSE06": {"net_spin_moment_mu_B": 0, "atoms": [{"atom": "Al271", "bonds_angstrom": {"O74": 1.803, "O119": 1.863, "O259": 1.866, "O83": 1.885, "O268": 1.929}, "iao_charge": 1.26}, {"atom": "In10", "bonds_angstrom": {"O129": 2.027, "O104": 2.119, "O81": 2.15, "O132": 2.162, "O263": 2.192}, "iao_charge": 1.1, "iao_charge_in_the_clean_stack": 1.1}, {"atom": "O74", "bonds_angstrom": {"Al271": 1.803, "Zn44": 2.006, "In3": 2.232}, "bond_angles_degrees": [90.0, 95.5, 106.6], "iao_charge": -1.0, "iao_charge_in_the_clean_stack": -0.92}, {"atom": "Zn43", "bonds_angstrom": {"O193": 1.912, "O245": 2.001, "O70": 2.022, "O104": 2.187}, "bond_angles_degrees": [82.3, 89.7, 100.0, 107.2, 111.5, 154.1], "iao_charge": 1.53, "iao_charge_in_the_clean_stack": 1.53}, {"atom": "O85", "bonds_angstrom": {"Ga18": 1.861, "In6": 2.059, "In13": 2.148}, "bond_angles_degrees": [95.8, 100.4, 115.3], "iao_charge": -0.84, "iao_charge_in_the_clean_stack": -0.89}], "new_bonds_angstrom": {"Zn43–O104": 2.19, "O74–Al271": 1.8, "O83–Al271": 1.89, "O119–Al271": 1.86, "O134–Al171": 2.18, "O259–Al271": 1.87, "O268–Al271": 1.93}, "broken_bonds_angstrom": {"In10–O74": 2.85, "Zn43–O85": 2.57}, "largest_move_of_a_host_atom_angstrom": {"within 5 Å": 0.56, "beyond": 0.41}, "included_correction_for_periodic_images_eV": 0.0, "near_atoms_angstrom": {"Al271": [0.0, 0.0, 0.0], "O74": [1.0, 0.32, -1.47], "O119": [-1.67, -0.82, -0.07], "O259": [0.65, 0.08, 1.75], "O83": [-0.86, 1.58, 0.56], "O268": [0.82, -1.74, 0.17], "Al168": [-0.52, 1.27, 2.32], "Al180": [1.25, -1.65, 1.98], "Al169": [-1.59, -2.16, 1.1], "In3": [1.94, -1.7, -1.53], "Zn44": [2.73, 1.11, -0.83], "O254": [-0.46, -2.39, 2.4], "Ga7": [-3.4, -0.26, -0.57], "Ga8": [-1.43, 3.14, -0.26], "O253": [-0.21, 3.23, -1.58], "O133": [-2.06, 0.48, 3.01], "Zn53": [-0.69, 2.13, -3.1], "O81": [-0.49, 0.34, -4.04], "O193": [2.97, 2.96, -1.21], "In10": [1.6, 0.82, -4.21], "O129": [0.98, 2.73, -3.96], "O132": [2.05, -1.24, -4.69], "Ga18": [0.6, 4.71, -2.29], "O104": [3.66, 0.94, -3.73], "Zn43": [3.68, 3.0, -2.98], "In6": [2.41, -3.98, -3.82], "O85": [2.18, 5.07, -3.2], "O263": [1.99, 0.99, -6.36], "In13": [1.69, 4.29, -5.14], "O70": [-5.33, 3.35, -2.97], "O245": [3.63, 3.43, -4.93]}}, "change of HSE06's formation energy in a cell of twice the area, eV": -0.02, "higher_forms_without_the_electronic_search": {"HSE06": [{"eV_higher": 0.09, "net_spin_moment_mu_B": 0, "new_bonds_angstrom": {"Zn43–O104": 2.22, "Zn47–O268": 2.03, "O74–Al271": 1.75, "O83–Al271": 1.77, "O119–Al271": 1.81, "O259–Al271": 1.8}, "broken_bonds_angstrom": {"In10–O74": 3.05, "Zn43–O85": 2.42, "Zn47–O240": 2.94}}], "r²SCAN": [{"eV_higher": 0.09, "net_spin_moment_mu_B": 0, "new_bonds_angstrom": {"Zn47–O268": 2.03, "O74–Al271": 1.76, "O83–Al271": 1.78, "O119–Al271": 1.82, "O259–Al271": 1.81}, "broken_bonds_angstrom": {"In10–O74": 2.9}}, {"eV_higher": 0.4, "net_spin_moment_mu_B": 0, "new_bonds_angstrom": {"O74–Al271": 1.79, "O83–Al271": 1.81, "O119–Al271": 1.83, "Al147–O259": 1.8, "O268–Al271": 1.82}, "broken_bonds_angstrom": {"O97–Al187": 2.41, "Al147–O233": 2.84, "Al150–O236": 2.79, "Al168–O250": 2.44}}]}}], "to_add_to_HSE06's_formation_energies_eV": {"with Al from amorphous Al₂O₃ that is in equilibrium with the element O": 7.49}, "charges_tried_and_not_held": {"HSE06": {"−1": "an electron lay in the stack's own empty states, wholly or in part"}, "r²SCAN": {"−1": "an electron lay in the stack's own empty states, wholly or in part"}}, "agreement_of_the_functionals": {"formation_energies_of_one_sign": "1 of 1"}, "run_times": ["r²SCAN relaxation in our DFT code, 7 runs (270 atoms): 64 to 460 s each on 16 vCPUs (AMD EPYC, AMD EPYC 9755, Intel Xeon, Intel Xeon 6975P-C).", "search of the defect's forms with the learned potential PET-MAD, 2 runs (270 atoms): 272 to 338 s each on 16 vCPUs (AMD EPYC).", "r²SCAN single point with a search for lower states in our DFT code, 2 runs (270 atoms): 129 to 265 s each on 16 vCPUs (AMD EPYC, AMD EPYC 9755).", "r²SCAN rough single points on the proposed forms in our DFT code, 4 runs (270 atoms): 93 to 322 s each on 16 vCPUs (AMD EPYC, Intel Xeon).", "relaxations with a learned potential, and not DFT, 2 runs (270 atoms): 7 s each on one shared H100.", "HSE06 relaxation in our DFT code, 2 runs (270 to 540 atoms): 25 to 32 s each on one H200.", "HSE06 single point with a search for lower states in our DFT code (270 atoms): 598 s on 32 vCPUs (AMD EPYC).", "HSE06 relaxation in our DFT code, 2 runs (270 atoms): 404 to 497 s each on 16 vCPUs (AMD EPYC).", "HSE06 relaxation in our DFT code (270 atoms): 519 s on 32 vCPUs (AMD EPYC).", "HSE06 single point with a search for lower states in our DFT code (270 atoms): 38 s on one H100.", "HISS single point with a search for lower states in our DFT code (270 atoms): 53 s on one H100.", "HISS single point with a search for lower states in our DFT code (270 atoms): 909 s on 32 vCPUs (Intel Xeon).", "TASK single point with a search for lower states in our DFT code (270 atoms): 13 s on one H100.", "TASK single point with a search for lower states in our DFT code (270 atoms): 136 s on 16 vCPUs (AMD EPYC).", "r²SCAN relaxation in our DFT code (270 atoms): 13 s on one H100.", "HSE06 relaxation in our DFT code (540 atoms): 60 s on one H100."]}